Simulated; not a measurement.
{"formula": "CaY3Mn4O12", "space_group": "Pm", "property": "lattice thermal conductivity", "of": {"temperature_K": 600}, "method": {"name": "the phonons' Boltzmann equation with three-phonon, four-phonon and isotope scattering but none by electrons or spins, and wave-like tunnelling between branches, on forces from r²SCAN+U", "program": "The DFT code, phono3py 4.13 and FourPhonon 1.3, with our own scripts for the force constants", "known_error": "In our test on six metals, against the lattice's part in published calculations that have the electrons' scattering, three came within 15% and three were about 2 to 4 times too high, and four carbides and nitrides that we checked for their high values were 4 to 9 times too high."}, "notes": ["The crystal is taken as perfectly ordered, and any mixing of its elements on one kind of site, as in a solid solution, would usually lower the conductivity, and greatly if their masses differ widely.", "The conductivity is a mean over directions, for the perfect lattice as it is at 0 K, whether or not that survives to this temperature.", "The force constants were fitted to the forces in 142 randomly displaced supercells, without the long-range forces of Born charges, which need a gap.", "The forces are those of the ferromagnetic state that was calculated, at 0 K. Heat that the spins carry is left out, and so is their scattering of phonons. That scattering would lower the lattice's part, above all where the spins are disordered.", "The strongest bonds set the cubic forces' share, which says little of a loosely held atom.", "The carriers' medians are weighted by the heat that each mode carries, and that of the free path needn't be the product of the other two. These medians follow whichever modes still carry the heat, so more scattering can raise them.", "Branches are counted from the lowest at each wavevector.", "The phonons' mesh has 315 wavevectors, and a listed mode's share of the heat is that of all its equivalent wavevectors together. The modes nearest Γ also stand for the longer waves that the mesh misses, so their shares, and those of the lowest frequencies, depend on the mesh.", "Tunnelling between branches is in the conductivity, and is left out of the shares of the heat and of the medians.", "An element's sites are numbered in the order in which the structure lists them.", "The heat capacity and the diffusivity too are the vibrations' alone.", "The supercells' electrons are smeared by 0.2 eV, which weakens any anomaly that comes from the Fermi surface.", "Wavevectors q are in the reciprocal axes of the conventional cell.", "The remaining notes are on the crystal's structure and ground state.", "r²SCAN+U can choose the wrong magnetic order, or give one to a crystal that really has none."], "caution": "Some of these results are doubtful; see the notes after them.", "values": {"conductivity_W_per_m_K": 2.9, "conductivity_by_axis_W_per_m_K": {"a": 2.9, "b": 3.1, "c": 2.7}, "isotopically_pure_conductivity_W_per_m_K": 2.9, "conductivity_in_100_nm_grains_W_per_m_K": 2.6, "conductivity_by_axis_within_one_100_nm_grain_W_per_m_K": {"a": 2.5, "b": 2.8, "c": 2.5}, "frequency_below_which_heat_is_carried_in_100_nm_grains_cm-1": {"50%": 85, "90%": 362}, "percent_of_heat_by_the_lowest_three_branches_in_100_nm_grains": 69, "lattice_thermal_diffusivity_mm2_per_s": 0.82, "isochoric_heat_capacity_MJ_per_m3_K": 3.53, "heat_carriers": {"median_free_path_nm": 9.7, "median_speed_km_per_s": 3.4, "median_lifetime_ps": 2.5, "percent_of_heat_capacity_that_carries_half_the_heat": 0.59}, "frequency_below_which_heat_is_carried_cm-1": {"50%": 78, "90%": 327}, "percent_of_heat_by_frequency_cm-1": {"0 to 50": 23, "50 to 100": 43, "100 to 150": 12, "150 to 200": 4, "200 to 250": 4, "250 to 300": 2, "300 to 350": 2, "350 to 400": 2, "400 to 450": 2, "over 450": 4}, "percent_of_heat_by_branch": {"1": 19, "2": 31, "3": 24, "4": 3, "5": 1, "6": 1, "7 to 60": 22}, "modes_that_carry_the_most_heat": [{"branch": 3, "at": "q = (1/9, 0, 0)", "equivalent_wavevectors": 2, "frequency_cm-1": 50, "speed_km_per_s": 7.0, "lifetime_ps": 9.1, "percent_of_heat": 4.4}, {"branch": 3, "at": "q = (1/9, 1/5, 0)", "equivalent_wavevectors": 4, "frequency_cm-1": 82, "speed_km_per_s": 6.7, "lifetime_ps": 3.2, "percent_of_heat": 3.0}, {"branch": 2, "at": "q = (0, 1/5, 0)", "equivalent_wavevectors": 2, "frequency_cm-1": 39, "speed_km_per_s": 4.3, "lifetime_ps": 12, "percent_of_heat": 3.0}, {"branch": 2, "at": "q = (0, 0, 1/7)", "equivalent_wavevectors": 2, "frequency_cm-1": 38, "speed_km_per_s": 4.5, "lifetime_ps": 12, "percent_of_heat": 2.9}, {"branch": 2, "at": "q = (1/9, 0, 0)", "equivalent_wavevectors": 2, "frequency_cm-1": 28, "speed_km_per_s": 4.0, "lifetime_ps": 18, "percent_of_heat": 2.8}, {"branch": 1, "at": "q = (0, 1/5, 0)", "equivalent_wavevectors": 2, "frequency_cm-1": 36, "speed_km_per_s": 4.0, "lifetime_ps": 13, "percent_of_heat": 2.7}, {"branch": 3, "at": "q = (0, 1/5, 1/7)", "equivalent_wavevectors": 4, "frequency_cm-1": 90, "speed_km_per_s": 6.7, "lifetime_ps": 2.8, "percent_of_heat": 2.6}, {"branch": 3, "at": "q = (0, 1/5, 0)", "equivalent_wavevectors": 2, "frequency_cm-1": 63, "speed_km_per_s": 6.7, "lifetime_ps": 3.3, "percent_of_heat": 2.0}], "heat_capacity_weighted_anharmonic_linewidth_percent_of_frequency": 5.4, "cubic_forces_at_classical_thermal_displacements_percent_of_harmonic": 22, "four_phonon_percent_of_heat_carrying_phonons_scattering": 8, "tunnelling_percent_of_conductivity": 36}, "structure": {"cell": {"a": 5.276, "b": 7.477, "c": 5.611, "beta": 90.96}, "sites": [["Ca", "1a", 0.0016, 0, 0.0038], ["Y", "1a", 0.4719, 0, 0.5115], ["Y", "1b", 0.504, 0.5, 0.3708], ["Y", "1b", 0.9689, 0.5, 0.869], ["Mn", "2c", 0.4842, 0.2482, 0.9425], ["Mn", "2c", 0.9897, 0.2487, 0.4385], ["O", "1a", 0.577, 0, 0.9079], ["O", "1a", 0.8847, 0, 0.4125], ["O", "1b", 0.0901, 0.5, 0.4721], ["O", "1b", 0.3835, 0.5, 0.9726], ["O", "2c", 0.1892, 0.204, 0.7393], ["O", "2c", 0.289, 0.2043, 0.2601], ["O", "2c", 0.6969, 0.3028, 0.6297], ["O", "2c", 0.7862, 0.3066, 0.1388]], "relaxed_in": "r²SCAN+U (U = 1.7 eV on Mn)", "starting_structure": "a guess, made by putting other elements into another crystal's structure, and relaxing or resizing it with learned potentials"}, "ground_state": {"method": "r²SCAN+U", "program": "dft", "energy_above_hull_meV_per_atom": 2, "magnetic_order": "ferromagnetic", "kind_of_order_is_decided_in_this_method": false}, "notes_on_the_results": {"notes": ["In r²SCAN+U the crystal has no gap, or one of under 0.1 eV. Heat that electrons carry, which is most of a good metal's, is left out, and so is their scattering of phonons. In our test, InAs, InSb and black phosphorus, whose calculated gaps are under 0.1 eV, came within 13% of their measured conductivities. Cu, TiC and θ-TaN came within 15% of the lattice's part in published calculations that have that scattering, but W was 4 times as high. Al was about 2 to 3.5 times as high as published even without it. TiN, HfN, TaC and NbC, which were checked for their high values, were 4 to 9 times as high as published lattice parts.", "The conductivity would be 5% higher without four-phonon scattering, and unchanged in the relaxation-time approximation.", "Our own correction for the longest sound waves, which phono3py's mesh samples poorly, gives 10% of the conductivity.", "The grains' walls are taken to scatter every phonon. The conductivity in grains includes 1.0 W/(m K) of tunnelling, which was calculated again with the walls' scattering added to the modes' widths. The values by axis within one grain include tunnelling.", "Tunnelling isn't calculated again for the mean values without four-phonon scattering and with one isotope of each element, but is held at 1.0 W/(m K).", "By the fitted force constants, the lowest optical mode at Γ is 118 cm⁻¹, with 61% of its kinetic energy on Y (29% on Y3 and 17% on Y1), 15% on O and 15% on Mn; and the lowest mode of the waves that double the cell, at q = (0, 1/2, 0), is 81 cm⁻¹, moving the atoms mostly along a, with 49% of its kinetic energy on Y (23% on Y2 and 22% on Y3), 26% on Mn (14% on Mn1 and 13% on Mn2) and 23% on O. A mode can be low because its atoms are heavy, so these shares needn't show which atom is held most loosely. But a separate calculation by frozen waves gave 34 cm⁻¹ for the lowest optical mode at Γ and 27 cm⁻¹ for the lowest mode of the waves that double the cell. So at least one of the two calculations is off there, and the conductivity may be too.", "At 600 K its phonons are strongly damped. Heat then also shifts their frequencies, which is left out, and can change the value by a third or more.", "A separate calculation of its harmonic spectrum, by frozen waves, found no imaginary mode at its own wavevectors.", "The remaining notes are on the crystal's structure and ground state.", "The ground state's Fermi level lies about 1.4 eV above a gap of about 0.5 eV, with 3 electrons between them for every 20 atoms.", "The crystal comes out as a metal with its U, which suits insulators: a U favours moments, and an order of charges or orbitals that would open a gap can be missed."]}, "run_times": {"this_property": ["Drawing of randomly displaced supercells: 4 s on 4 vCPUs (AMD EPYC).", "r²SCAN+U single point, 146 runs (spin-polarised): from 40 s (60 atoms, 30 k-points) to 13 min (100 atoms, 30 k-points) on 16 vCPUs, summing to 7.5 h.", "phono3py and FourPhonon, phonon Boltzmann transport with three-phonon scattering and randomly sampled four-phonon processes, after a fit of force constants to given forces (20 atoms, 315 three-phonon q-points): 9.4 min on 16 vCPUs (AMD EPYC).", "Together these used 122 vCPU-hours."]}}